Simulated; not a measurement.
{"formula": "YIr2Si2", "space_group": "I4/mmm", "property": "vacancy", "of": {"defect": "Y vacancy", "charge": 0}, "method": {"name": "r²SCAN supercell, relaxed in a fixed cell", "program": "dft", "known_error": "In 25 pure metals the vacancy's energy was 0.3 eV from the measured one on average and up to 1.1 eV off; no alloy or metallic compound was checked, and of magnetic compounds only two oxides, whose O vacancies were 0.3 and 0.9 eV too high."}, "notes": ["It is in a supercell of 60 atoms that repeats every 9.9 Å.", "In the compound the chemical potential of Y is at most its element's, and wherever it is lower, the vacancy costs less by as much.", "The values leave out spin–orbit coupling."], "caution": "The crystal's structure or ground state is in some doubt; see the notes after the results.", "structure": {"cell": {"a": 4.061, "c": 9.936}, "sites": [["Y", "2a", 0, 0, 0], ["Ir", "4d", 0, 0.5, 0.25], ["Si", "4e", 0, 0, 0.3778]], "relaxed_in": "r²SCAN", "starting_structure": "a calculated one from the Materials Project"}, "values": {"formation_energy_with_its_atom_put_in_its_element_eV": 4.28, "the_same_with_no_atom_moved_eV": 4.42, "element_as": "hcp Y (space group P6_3/mmc, ferromagnetic in r²SCAN, unlike the real metal; the moments lower that metal by about 40 meV per Y atom)", "change_of_net_moment_muB": 0.0}, "ground_state": {"method": "r²SCAN", "program": "dft", "energy_above_hull_meV_per_atom": 0, "magnetic_order": "none"}, "notes_on_the_results": {"notes": ["Relaxing moves the nearest atoms: 8 Si by 0.05 Å inwards; 8 Ir by 0.03 Å outwards.", "A learned potential (PET-OMat) gave DFT its first guess, and found no other low minimum by pushing the atoms around this vacancy.", "The remaining notes are on the crystal's structure and ground state.", "Learned potentials relaxed some other structures of this formula and put them higher, and DFT didn't calculate them, so one may still be lower."]}, "run_times": {"this_property": ["The learned potential PET-OMat, relaxations of a supercell with a vacancy (59 atoms, 1 defect position): 41 s on 16 vCPUs (AMD EPYC).", "r²SCAN relaxation in a fixed cell, 2 runs (18 k-points, 4 steps): 18 s (60 atoms) and 29 s (59 atoms) on 16 vCPUs (AMD EPYC).", "r²SCAN single point, 4 runs (59 atoms): from 24 s (18 k-points) to 2.6 min (175 k-points) on 16 vCPUs (AMD EPYC), summing to 4.4 min.", "r²SCAN single point, 2 runs (5 atoms): 9 s (216 k-points) and 58 s (2,100 k-points) on 4 vCPUs (AMD EPYC).", "Together these used 98 vCPU-minutes.", "Its runs, timed or not, include those on the perfect crystal, but not any shared ones behind its element's energy."]}}